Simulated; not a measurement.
{"formula": "Sr2Bi", "space_group": "I4/mmm", "property": "relaxed structure and formation energy", "method": {"name": "r²SCAN+rVV10", "program": "dft", "known_error": "On compounds with a large volume per atom in our tests, it missed measured formation enthalpies by 0.06 eV per atom and volumes by 1.7% on average."}, "notes": ["A learned potential took the relaxation's first steps, and DFT finished it. No distortion of lower symmetry was looked for, except any that an order of spins or orbitals brings, so the crystal may be unstable against one.", "The values with spin–orbit coupling rest on a further run, with no atom moved. All the others leave it out. In our tests on four compounds of Pb, formation energies lay 0.12 eV per atom below measured enthalpies on average without the coupling, and 0.03 below with it.", "The hull is built from a list of measured and predicted phases of these elements, in the same method. Most of those were relaxed by a learned potential and then loosely by DFT, which in a few left the potential's cell as it was.", "Without spin–orbit coupling, which lowers free atoms of Tl, Pb, Bi and Po, the cohesive energy is too high.", "A label such as Sr1 counts that element's sites, in the structure's order.", "Our list of phases has no other structure of this formula, so none was compared."], "caution": "Some of these results are doubtful; see the notes after them.", "structure": {"cell": {"a": 5.083, "c": 17.988}, "sites": [["Sr", "4c", 0, 0.5, 0], ["Sr", "4e", 0, 0, 0.1771], ["Bi", "4e", 0, 0, 0.3646]], "relaxed_in": "r²SCAN+rVV10", "before_relaxation": {"source": "a calculated one from the Materials Project", "space_group": "I4/mmm", "cell": {"a": 5.122, "c": 18.154}, "sites": [["Sr", "4c", 0, 0.5, 0], ["Sr", "4e", 0, 0, 0.1777], ["Bi", "4e", 0, 0, 0.3651]]}}, "values": {"formation_energy_eV_per_atom": -0.949, "energy_above_hull_meV_per_atom": 25, "cohesive_energy_eV_per_atom": 3.09, "band_gap_eV": 0.0, "states_at_fermi_level_per_eV_per_atom": 0.29, "unenhanced_sommerfeld_coefficient_mJ_per_K2_per_mol_of_atoms": 0.69, "density_g_per_cm3": 5.49, "volume_Å3_per_atom": 38.73, "magnetic_order": "none", "formation_energy_with_spin_orbit_eV_per_atom": -0.926, "band_gap_with_spin_orbit_eV": 0.0, "states_at_fermi_level_with_spin_orbit_per_eV_per_atom": 0.29, "dimensions_of_bonding": 3, "is_polar": false, "nearest_neighbours_Å": {"Sr–Bi": 3.37}, "neighbours": {"Sr1": "4 Bi at 3.52 Å and 8 Sr (4 at 3.59 and 4 at 4.08 Å)", "Sr2": "5 Bi (1 at 3.37 and 4 at 3.67 Å) and 4 Sr at 4.08 Å", "Bi": "9 Sr (1 at 3.37, 4 at 3.52 and 4 at 3.67 Å)"}, "lowest_mixture_of_other_formulas": [{"formula": "Sr5Bi3", "space_group": "P6_3/mcm", "share_of_atoms": 0.889, "formation_energy_eV_per_atom": -1.096, "structure_is_from": "the Materials Project"}, {"formula": "Sr", "share_of_atoms": 0.111}], "energy_above_that_mixture_meV_per_atom": 25}, "measured": ["Measured: density 5.75 g/cm³ (La2Sb type, X-ray diffraction).", "Measured: volume 36.98 Å³/atom (diffraction)."], "notes_on_the_results": {"notes": ["The states at the Fermi level are averaged over about 0.1 eV. Its bands overlap so little that this average may be what gives it most of them, so they and the Sommerfeld coefficient are only rough.", "The formation energy is relative to fcc Sr (ferromagnetic in r²SCAN+rVV10, unlike the real metal; the moments lower it by about 8 meV per atom) and rhombohedral Bi.", "The relaxed crystal is itself among the listed phases, one from the Materials Project, and the Materials Project or the COD lists a sample in its space group.", "No lower state came from starting with parallel or opposed spins.", "It has no gap, as the valence and conduction bands overlap, by at least 0.10 eV.", "With spin–orbit coupling it has no gap, as the valence and conduction bands overlap by at least 0.08 eV. Without it there is none, as they overlap by at least 0.10 eV. The two overlaps come from different k-points, so a change in them needn't all be the coupling's."]}, "run_times": {"relaxation_and_ground_state": ["r²SCAN+rVV10 single point, 8 runs: from 7 s (6 atoms, 147 k-points, light settings) to 2.0 min (12 atoms, 72 k-points, spin-polarised, light settings) on 4 vCPUs, summing to 4.5 min.", "r²SCAN+rVV10 single point (12 atoms, 72 k-points, spin-polarised, light settings): 21 s on 16 vCPUs (AMD EPYC).", "r²SCAN+rVV10 relaxation, 2 runs (6 atoms): 15 s (392 k-points, 3 steps) and 61 s (200 k-points, spin-polarised, 6 steps) on 16 vCPUs.", "r²SCAN+rVV10 single point with band energies, 2 runs (6 atoms, 243 k-points): 5 s (bands at 111 k-points) and 10 s (bands at 280 k-points) on 16 vCPUs (AMD EPYC).", "r²SCAN+rVV10 single point with band energies, 2 runs (6 atoms, 243 k-points): 17 s (bands at 30 k-points) and 20 s (bands at 45 k-points) on 4 vCPUs (Intel Xeon).", "r²SCAN+rVV10 single point with density of states (6 atoms, 72 k-points, 576-point k-mesh for the density of states): 9 s on 4 vCPUs (AMD EPYC).", "r²SCAN+rVV10+SOC single point with density of states (6 atoms, 72 k-points, 576-point k-mesh for the density of states): 20 s on 16 vCPUs (AMD EPYC).", "r²SCAN+rVV10+SOC single point with band energies (6 atoms, 72 k-points, bands at 11 k-points): 19 s on 16 vCPUs (AMD EPYC).", "Together these used 61 vCPU-minutes."]}}